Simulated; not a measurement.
{"formula": "BaV3O8", "space_group": "P2_1/m", "property": "refractive index and optical absorption", "method": {"name": "r²SCAN+U by independent particles, moved to HSE06's gap, without excitons, local fields, phonons or spin–orbit coupling", "program": "dft", "known_error": "We have no test on magnets, and in our tests on 54 other crystals with direct gaps over 1.2 eV, it missed the refractive index measured below the gap by 3% on average."}, "notes": ["In a magnet one shift for all transitions is crude, and those within an ion's own shell, which colour many such crystals, are missing.", "The onsets share the error of HSE06's gap. In our tests on seven magnetic oxides of Ti or V, HSE06's gap was 0.9 to 2.2 eV wider than the measured one.", "The remaining notes are on the crystal's structure and ground state.", "r²SCAN+U can choose the wrong magnetic order, or give one to a crystal that really has none.", "A U can give moments to a compound with one d electron that really has none, as it does the metal SrVO₃, and VO₂, whose ions really pair."], "structure": {"cell": {"a": 7.436, "b": 5.542, "c": 8.218, "beta": 107.2}, "sites": [["Ba", "2e", 0.2142, 0.25, 0.4021], ["V", "2e", 0.0715, 0.25, 0.8644], ["V", "2e", 0.5844, 0.25, 0.8175], ["V", "2e", 0.7055, 0.25, 0.2808], ["O", "2e", 0.1687, 0.25, 0.0697], ["O", "2e", 0.5668, 0.25, 0.0115], ["O", "2e", 0.819, 0.25, 0.813], ["O", "2e", 0.8271, 0.25, 0.4834], ["O", "4f", 0.1335, 0.5022, 0.7742], ["O", "4f", 0.4765, 0.003, 0.6995]], "relaxed_in": "r²SCAN+U (U = 1 eV on V)", "starting_structure": "a calculated one from the Materials Project"}, "values": {"refractive_index_at_long_wavelengths": 2.14, "electronic_permittivity": 4.58, "refractive_index_at_589_nm": 2.23, "refractive_index_at_589_nm_by_polarisation": {"at 5° from a": 2.16, "along b": 2.23, "nearly perpendicular to the ab plane": 2.3}, "birefringence_at_long_wavelengths": 0.161, "birefringence_at_589_nm": 0.139, "abbe_number": 14, "onset_of_direct_absorption_at_1_per_μm_eV": 3.07, "onset_above_band_gap_eV": 0.02, "onset_of_direct_absorption_at_10_per_μm_eV": 3.3, "direct_absorption_at_589_nm_per_μm": 0, "efficiency_of_an_ideal_solar_cell_0.5_μm_thick_by_direct_absorption_percent": 3.7}, "ground_state": {"method": "r²SCAN+U", "program": "dft", "energy_above_hull_meV_per_atom": 0, "magnetic_order": "antiferromagnetic"}, "notes_on_the_results": {"notes": ["Every transition is moved up by 1.33 eV, which makes the least direct gap 3.07 eV, as in HSE06. The band gap in HSE06 is 3.05 eV, and without phonons nothing is absorbed between the two.", "The transition across r²SCAN+U's least direct gap is weak: its Kane energy 2|p|²/m is 0.11 eV, as a mean over polarisations. That is summed over the 2 transitions within about 0.03 eV of the lowest. The first transition at that point whose mean Kane energy is 1 eV or more lies 2.57 eV higher.", "Some polarisation reaches 1 per μm at 3.07 eV, and at 3.21 eV all of them do, a spread of 0.14 eV.", "Up to 10 eV, the mean ε₂, smoothed, has peaks of 1.7 at 3.6 eV and 7.1 at 6.0 eV.", "Sunlight (AM1.5G) offers 1.6 mA/cm² above the band gap of 3.05 eV, of which a film 500 nm thick on a mirror, with no reflection at its front, absorbs 1.5. With only the radiative loss of a perfect absorber with that gap, a film's efficiency would be 3.7%."]}, "run_times": {"this_property": ["HSE06 single point with band energies (48 atoms, 12 k-points, bands at 6 k-points, spin-polarised): 14 min on 32 vCPUs (AMD EPYC).", "r²SCAN+U single point with independent-particle optics, 2 runs (48 atoms, 60 k-points, spin-polarised): 4.1 min (1 k-point for the optics, 147 empty bands) and 2.1 h (220 empty bands) on 16 vCPUs (Intel Xeon).", "Together these used 43 vCPU-hours."]}}